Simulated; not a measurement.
{"formula": "CeNiRu2B2", "space_group": "Cmmm", "property": "electric field gradients and quadrupole couplings", "method": {"name": "r²SCAN", "program": "our DFT code", "known_error": "In our tests on 74 crystals, none a known magnet or with a U, 83 quadrupole couplings lay typically 10% from the measured ones, but small ones can be far off, and in four salts with nearly degenerate d orbitals Fe's Mössbauer splittings were mostly 1.6 to 3 times too large."}, "notes": ["The gradients are for atoms at rest. Vzz is the tensor's principal value of largest size. A coupling is the size of eQVzz/h, for the isotope's tabulated quadrupole moment Q (Stone, IAEA, INDC(NDS)-0833, 2021).", "Spin–orbit coupling is left out, which can move the gradients at and beside Ce. In our tests it moved some heavy elements' by next to nothing, and Bi's in Bi₂Se₃ by over half.", "The gradient at Ni is less sure than the known error says. In our repeats of gradients over 0.3 × 10²¹ V/m² that passed our other checks, our DFT code's and VASP's sizes differed by over a quarter at 17 of 48 sites of Ni and 12 of 44 of Ir, against 4% of all others.", "The gradients are those of the magnetic state, whose order, uneven filling of the orbitals or slight distortion can give a site a gradient or an asymmetry that the structure's symmetry forbids. Where it makes a site's atoms differ, the largest is given. An NQR line leaves out the hyperfine field of that order, which would split it.", "The remaining notes are on the crystal's structure and ground state.", "r²SCAN leaves the 4f electron of trivalent Ce at the Fermi level, which can make an insulator a metal. A partly filled 4f shell has several states in r²SCAN, and a calculation can end in one that is up to 0.1 eV per atom above the lowest."], "caution": "Some of these results are doubtful; see the notes after them.", "structure": {"cell": {"a": 5.568, "b": 8.891, "c": 3.022}, "sites": [["Ce", "2a", 0, 0, 0], ["Ni", "2c", 0.5, 0, 0.5], ["Ru", "4f", 0.25, 0.25, 0.5], ["B", "4i", 0, 0.3393, 0]], "relaxed_in": "r²SCAN", "starting_structure": "a calculated one, made by putting other elements into a structure from the Materials Project or the Crystallography Open Database and relaxing it with the learned potential PET-OMat"}, "values": {"sites": {"Ce": {"Vzz_1e21_V_per_m2": null}, "Ni": {"Vzz_1e21_V_per_m2": -0.4, "asymmetry": 0.65, "isotope": "61Ni", "quadrupole_coupling_size_MHz": 1.55, "highest_NQR_line_MHz": 0.829}, "Ru": {"Vzz_1e21_V_per_m2": 6.99, "asymmetry": 0.82, "isotope": "101Ru", "quadrupole_coupling_size_MHz": 77.8, "highest_NQR_line_MHz": 21.2}, "B": {"Vzz_1e21_V_per_m2": 0.31, "asymmetry": 0.25, "Vzz_axis": "along b", "isotope": "11B", "quadrupole_coupling_size_MHz": 0.302, "highest_NQR_line_MHz": 0.152}}}, "ground_state": {"method": "r²SCAN", "program": "our DFT code", "energy_above_hull_meV_per_atom": 0, "magnetic_order": "ferromagnetic", "kind_of_order_is_decided_in_this_method": false}, "notes_on_the_results": {"notes": ["In 10²¹ V/m², Vzz comes out as +36.0 (asymmetry 0.21) at Ce. That isn't given as a value, since the f shell may be partly filled, and this calculation can't be relied on for which of its orbitals are filled.", "By Löwdin's projections, B's p orbital along the axis of Vzz holds 0.84 electrons, and the two across it 0.87 each on average. These counts move charge from anions to cations, so they compare only between sites with like neighbours, and to about 0.03 electron. In our tests an imbalance of under 0.2 electron followed the gradient poorly.", "At Ni and Ru, a coarser mesh of k-points may change the gradient by up to a quarter, or by 0.04 × 10²¹ V/m² where it is small.", "Where the asymmetry is near 1, Vzz's sign and axis say little.", "The remaining notes are on the crystal's structure and ground state.", "The magnetic order is undecided, since the lowest states are too close to rank with confidence. DFT often gives a metal weak moments that the real one lacks, so this one's may not be real."]}, "run_times": {"this_property": ["Our DFT code, r²SCAN single point with electric field gradients, 2 runs (6 atoms, spin-polarised): 93 s (2,496 k-points) and 3.8 min (5,130 k-points) on 16 vCPUs (Intel Xeon).", "Our DFT code, r²SCAN single point (6 atoms, 1,152 k-points, spin-polarised): 3.6 min on 4 vCPUs (Intel Xeon).", "Together these used 99 vCPU-minutes."]}}